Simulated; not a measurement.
{"formula": "RaCdAs2O7", "space_group": "P-1", "property": "electric field gradients and quadrupole couplings", "method": {"name": "r²SCAN", "program": "dft", "known_error": "In our tests on 74 crystals, 83 quadrupole couplings of various elements lay typically 10% from the measured ones, and within 25% four times in five, though small ones can be far off."}, "notes": ["The gradients are for atoms at rest. Vzz is the tensor's principal value of largest size. A coupling is the size of eQVzz/h, for the isotope's tabulated quadrupole moment Q (Stone, IAEA, INDC(NDS)-0833, 2021). A site's number counts its element's sites in the structure's order.", "We haven't compared a gradient at Ra with measurement, so the known error doesn't cover it.", "The values leave out spin–orbit coupling.", "The remaining notes are on the crystal's structure and ground state.", "Nearly all the compounds of Ra from which the hull is built are copies of like elements' compounds, so a missing competing phase is likelier than usual.", "The gap in r²SCAN is typically 20 to 30% too narrow, by our tests."], "structure": {"cell": {"a": 5.844, "b": 7.374, "c": 7.925, "alpha": 100.29, "beta": 90.44, "gamma": 95.71}, "sites": [["Ra", "2i", 0.2121, 0.2709, 0.4282], ["Cd", "2i", 0.1953, 0.158, 0.8976], ["As", "2i", 0.2861, 0.6672, 0.9045], ["As", "2i", 0.3019, 0.7724, 0.3072], ["O", "2i", 0.0889, 0.8205, 0.8977], ["O", "2i", 0.0765, 0.8983, 0.3132], ["O", "2i", 0.2211, 0.4607, 0.7825], ["O", "2i", 0.2759, 0.6116, 0.1133], ["O", "2i", 0.2856, 0.6482, 0.4633], ["O", "2i", 0.4461, 0.0968, 0.6861], ["O", "2i", 0.4487, 0.231, 0.1158]], "relaxed_in": "r²SCAN", "starting_structure": "a guess, made by putting other elements into another crystal's structure, with its cell estimated from like compounds, by learned potentials and a fit to DFT's volumes"}, "values": {"sites": {"Ra": {"Vzz_1e21_V_per_m2": 21.5, "asymmetry": 0.77}, "Cd": {"Vzz_1e21_V_per_m2": 12.1, "asymmetry": 0.29}, "As1": {"Vzz_1e21_V_per_m2": 14.4, "asymmetry": 0.43, "Vzz_axis": "towards a neighbouring O", "isotope": "75As", "quadrupole_coupling_size_MHz": 108, "highest_NQR_line_MHz": 55.6}, "As2": {"Vzz_1e21_V_per_m2": 12.6, "asymmetry": 0.2, "Vzz_axis": "towards a neighbouring O", "isotope": "75As", "quadrupole_coupling_size_MHz": 94.4, "highest_NQR_line_MHz": 47.5}, "O1": {"Vzz_1e21_V_per_m2": 12.6, "asymmetry": 0.25, "isotope": "17O", "quadrupole_coupling_size_MHz": 7.78, "highest_NQR_line_MHz": 2.31}, "O2": {"Vzz_1e21_V_per_m2": 12.5, "asymmetry": 0.29, "isotope": "17O", "quadrupole_coupling_size_MHz": 7.74, "highest_NQR_line_MHz": 2.29}, "O3": {"Vzz_1e21_V_per_m2": 14.1, "asymmetry": 0.26, "isotope": "17O", "quadrupole_coupling_size_MHz": 8.71, "highest_NQR_line_MHz": 2.58}, "O4": {"Vzz_1e21_V_per_m2": 13.6, "asymmetry": 0.73, "isotope": "17O", "quadrupole_coupling_size_MHz": 8.45, "highest_NQR_line_MHz": 2.34}, "O5": {"Vzz_1e21_V_per_m2": 12.8, "asymmetry": 0.02, "isotope": "17O", "quadrupole_coupling_size_MHz": 7.92, "highest_NQR_line_MHz": 2.38}, "O6": {"Vzz_1e21_V_per_m2": 12.9, "asymmetry": 0.3, "isotope": "17O", "quadrupole_coupling_size_MHz": 8.0, "highest_NQR_line_MHz": 2.36}, "O7": {"Vzz_1e21_V_per_m2": 13.5, "asymmetry": 0.43, "isotope": "17O", "quadrupole_coupling_size_MHz": 8.36, "highest_NQR_line_MHz": 2.42}}}, "ground_state": {"method": "r²SCAN", "program": "dft", "energy_above_hull_meV_per_atom": 0, "magnetic_order": "none"}, "notes_on_the_results": {"notes": ["By Löwdin's projections, As1's p orbital along the axis of Vzz holds 0.66 electrons, and the two across it 0.67 each on average; As2's p orbital along the axis of Vzz holds 0.66 electrons, and the two across it 0.67 each on average. These counts move charge from anions to cations, so they compare only between sites with like neighbours, and to about 0.03 electron. In our tests an imbalance of under 0.2 electron followed the gradient poorly."]}, "run_times": {"this_property": ["r²SCAN single point with electric field gradients (22 atoms, 120 k-points): 23 s on 16 vCPUs (Intel Xeon).", "r²SCAN single point (22 atoms, 120 k-points): 18 s on 16 vCPUs (AMD EPYC).", "Together these used 11 vCPU-minutes."]}}